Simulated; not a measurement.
{"formula": "Mg2Si", "space_group": "Fm-3m", "property": "a first look at the mean thermal expansion and, from orthorhombic up, each axis's", "method": {"name": "quasi-harmonic phonons in a learned potential, starting from the crystal as relaxed in r²SCAN", "program": "the learned potential PET-OMAD", "settings": {"potential": "PET-OMAD"}, "run_in": "PET-OMAD", "by_quantity": ["bulk modulus: PET-OMAD, Reuss's bound at 300 K, on a structure that the potential relaxed and DFT didn't", "Grüneisen parameter, linear thermal expansion: PET-OMAD, quasi-harmonic to first order, on a structure that the potential relaxed and DFT didn't, at 300 K", "heat capacity: PET-OMAD, quasi-harmonic to first order, at constant pressure, on a structure that the potential relaxed and DFT didn't, at 300 K", "mean linear thermal expansion: PET-OMAD, quasi-harmonic to first order, on a structure that the potential relaxed and DFT didn't"], "in_general": "The potential, not DFT, relaxes the crystal, whose phonons are calculated with it pulled and pushed. Grüneisen's relation gives the expansion, at the volume of 0 K. A potential's phonons can change erratically with strain. Which axis expands most is often wrong. The potential gives the forces and stresses. Our own scripts relax the crystal and take its compliance and force constants by finite differences, phonopy interpolates those, and the scripts sum over the modes.", "caveats": ["This first-order formula was chosen here over the full quasi-harmonic one because it matched measured expansions better, and this crystal may have been among those compared."]}, "structure": {"cell": {"a": 6.338}, "sites": [["Mg", "8c", 0.25, 0.25, 0.25], ["Si", "4a", 0, 0, 0]], "relaxed_in": "r²SCAN", "starting_structure": "a measured one from the Crystallography Open Database"}, "values": {"mean_linear_thermal_expansion_at_300_K_by_a_learned_potential_in_10⁻⁶/K": 15.8, "mean_linear_thermal_expansion_from_300_to_1000_K_by_a_learned_potential_in_10⁻⁶/K": 17.0, "mean_Grüneisen_parameter_at_300_K_by_a_learned_potential": 1.42, "thermal_pressure_coefficient_at_300_K_by_a_learned_potential_in_MPa/K": 2.51, "Reuss_bulk_modulus_at_300_K_by_a_learned_potential_in_GPa": "51.8 (and 54.0 at 0 K without vibrations)", "heat_capacity_at_constant_pressure_at_300_K_by_a_learned_potential_in_J/(K·mol_of_atoms)": 23.0, "thermal_expansion_along_a_at_300_K_by_a_learned_potential_in_10⁻⁶/K": 15.8, "thermal_expansion_along_b_at_300_K_by_a_learned_potential_in_10⁻⁶/K": 15.8, "thermal_expansion_along_c_at_300_K_by_a_learned_potential_in_10⁻⁶/K": 15.8}, "notes_on_the_results": {"notes": ["Thermal expansion, quasi-harmonic to first order, in the learned potential PET-OMAD, which learned PBEsol. The potential itself relaxed the crystal, to 21.06 Å³ per atom, and every value here is for that structure, which DFT didn't relax. The phonons are on a dense mesh, with the crystal pulled and pushed a little. It leaves out electrons, spins, defects, melting and other changes of phase, and any anharmonicity beyond the modes' shift with strain.", "At 300 K the mean linear coefficient is 15.8 × 10⁻⁶/K. The mean coefficient is 7.9 at 100 K, 14.0 at 200 K, 16.6 at 400 K, 16.9 at 500 K, 17.2 at 700 K and 17.4 at 1000 K, and averages 17.0 from 300 to 1000 K. The modes and the stiffness are kept as at 0 K, so a real crystal's coefficient usually rises further when hot.", "At 300 K the coefficient is the mean Grüneisen parameter, 1.42, times the heat capacity, 1.76 J/(K cm³), over three times the bulk modulus, 52.9 GPa by Reuss's bound, all at the volume that zero-point motion gives at 0 K. The first two multiply to the thermal pressure coefficient, by which the pressure rises at fixed volume: 2.51 MPa/K.", "The lowest third of the modes, at 142 cm⁻¹ on average and with 76% of their kinetic energy on Mg, have a Grüneisen parameter of 1.27, and add 5.0 × 10⁻⁶/K to the mean coefficient. For the middle third (222 cm⁻¹, 78% on Mg) those are 1.35 and 5.0, and for the highest (299 cm⁻¹, 54% on Si) 1.67 and 5.8.", "Zero-point motion changes the static crystal's volume by +0.87%, and warming to 300 K by a further +0.88%. That takes the bulk modulus from the static crystal's 54.0 GPa to 51.8. The heat capacity at 300 K is 22.6 J/(K·mol of atoms) at constant volume, and 23.0 at constant pressure."]}, "run_times": {"this_calculation": ["The learned potential PET-OMAD, relaxation (3 atoms): 10 s on 4 vCPUs (AMD EPYC).", "The learned potential PET-OMAD, relaxation, and quasi-harmonic phonons in supercells (3-atom unit cell): 30 s on 4 vCPUs (AMD EPYC).", "Together these used 2.7 vCPU-minutes."]}}